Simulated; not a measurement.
{"formula": "KGeBr3", "space_group": "Pna2_1", "property": "relaxed structure and formation energy", "method": {"name": "r²SCAN+rVV10", "program": "dft"}, "notes": ["A learned potential took the relaxation's first steps, and DFT finished it. No distortion of lower symmetry was looked for, except any that an order of spins or orbitals brings, so the crystal may be unstable against one.", "The hull is built from a list of measured and predicted phases of these elements, in the same method. Most of those were relaxed by a learned potential and then loosely by DFT, which in a few left the potential's cell as it was.", "A label such as Br1 counts that element's sites, in the structure's order.", "The formation energy is relative to bcc K, diamond Ge and solid Br₂.", "The gap of a halide in r²SCAN+rVV10 is typically 25 to 35% too narrow, by our tests."], "caution": "Some of these results are doubtful; see the notes after them.", "structure": {"cell": {"a": 8.149, "b": 7.258, "c": 10.865}, "sites": [["K", "4a", 0.1041, 0.0454, 0], ["Ge", "4a", 0.0288, 0.5225, 0.2291], ["Br", "4a", 0.0152, 0.3838, 0.506], ["Br", "4a", 0.1731, 0.8166, 0.2961], ["Br", "4a", 0.2038, 0.8434, 0.6926]], "relaxed_in": "r²SCAN+rVV10", "before_relaxation": {"source": "a guess, made by putting other elements into another crystal's structure, and relaxing or resizing it with learned potentials", "space_group": "Pna2_1", "cell": {"a": 8.202, "b": 7.561, "c": 11.12}, "sites": [["K", "4a", 0.0984, 0.0406, 0], ["Ge", "4a", 0.0259, 0.5236, 0.227], ["Br", "4a", 0.0226, 0.3773, 0.5127], ["Br", "4a", 0.1708, 0.7992, 0.2988], ["Br", "4a", 0.215, 0.8451, 0.6852]]}}, "values": {"formation_energy_eV_per_atom": -1.162, "energy_above_hull_meV_per_atom": 0, "cohesive_energy_eV_per_atom": 3.05, "band_gap_eV": 2.3, "gap_is_direct": true, "least_direct_gap_eV": 2.3, "density_g_per_cm3": 3.63, "volume_Å3_per_atom": 32.13, "magnetic_order": "none", "dimensions_of_bonding": 3, "is_polar": true, "nearest_neighbours_Å": {"Ge–Br": 2.54, "K–Br": 3.26}, "neighbours": {"K": "8 Br at 3.26 to 3.74 Å [1 more Br at 4.26 Å]", "Ge": "6 Br (3 at 2.54 to 2.57 and 3 at 3.18 to 3.29 Å) [GeBr₃ trigonal pyramid]", "Br1": "2 Ge at 2.54 and 3.18 Å and 2 K at 3.26 and 3.32 Å", "Br2": "2 Ge at 2.54 and 3.21 Å and 3 K (1 at 3.32, 1 at 3.48 and 1 at 3.66 Å)", "Br3": "2 Ge at 2.57 and 3.29 Å and 3 K (1 at 3.37, 1 at 3.39 and 1 at 3.74 Å)"}, "lowest_mixture_of_other_formulas": [{"formula": "K3Ge2Br7", "space_group": "P2_1/c", "share_of_atoms": 0.8, "formation_energy_eV_per_atom": -1.308, "structure_is_by_analogy": true}, {"formula": "GeBr2", "space_group": "P2_1/c", "share_of_atoms": 0.2, "formation_energy_eV_per_atom": -0.563, "structure_is_from": "the Materials Project"}], "energy_above_that_mixture_meV_per_atom": -3}, "notes_on_the_results": {"notes": ["Through its 6 Br, Ge shares corners with 6 Ge (Ge–Br–Ge 131 to 152°). That count leaves out K.", "Another structure of this formula, one from the Materials Project in space group P2_1/m, lies 1 meV per atom above the crystal, which counts as a tie, and has nearly the same volume.", "No moments survive from a start with parallel spins.", "The band gap is direct, at Γ."], "on_the_method": {"known_error": "On compounds with a large volume per atom in our tests, it missed measured formation enthalpies by 0.06 eV per atom and volumes by 1.7% on average. Its competing phases and elements may have used any of our builds. Put on one zero, their energies agreed within 0.13 meV per atom in nine of ten, but about one magnetic run in fifty ended in another state."}}, "run_times": {"relaxation_and_ground_state": ["The learned potential PET-MAD, first guess at the structure, which DFT may not use (20 atoms): 8 s on 4 vCPUs (Intel Xeon).", "r²SCAN+rVV10 single point (20 atoms, 18 k-points, spin-polarised): 98 s on 4 vCPUs (Intel Xeon).", "r²SCAN+rVV10 single point (20 atoms, 72 k-points): 15 s on 16 vCPUs (Intel Xeon).", "r²SCAN+rVV10 relaxation (20 atoms, 18 k-points, 7 steps): 21 s on 16 vCPUs (Intel Xeon).", "r²SCAN+rVV10 single point with band energies, 2 runs (20 atoms, 24 k-points): 15 s (bands at 14 k-points) and 23 s (bands at 54 k-points) on 16 vCPUs (Intel Xeon).", "Together these used 27 vCPU-minutes."]}}